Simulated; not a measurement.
{"formula": "Sr2Pb2YCu3O8", "space_group": "Pmna", "property": "magnetic ground state among collinear orders", "method": {"name": "r²SCAN", "program": "dft", "known_error": "On insulators without a U in our tests, it told rightly whether a magnet has a net moment or is an antiferromagnet in 124 of 135, missed measured ordered moments by 0.4 μB on average, and gave an order to 9 of 22 that really have none. Its competing phases and elements may have used any of our builds. Put on one zero, their energies agreed within 0.13 meV per atom in nine of ten, but about one magnetic run in fifty ended in another state."}, "notes": ["The moments are spins alone, and a site's is that within a sphere whose radius is about 0.4 of its atom's shortest bond.", "A label such as Cu2 counts that element's sites, in the structure's order.", "The values with spin–orbit coupling rest on a further run, with no atom moved and the spins started along c. All the others leave it out.", "r²SCAN binds monovalent Cu in oxides too weakly against divalent Cu and the metal, by about 0.1 eV for each Cu atom in our test against measurement. So it makes Cu₂O unstable against CuO and Cu, though the real one is stable."], "caution": "Some of these results are doubtful; see the notes after them.", "values": {"magnetic_order": "antiferromagnetic", "kind_of_order_is_decided_in_this_method": true, "net_moment_μB_per_formula_unit": 0.0, "site_moments_μB": {"Cu2": [0.5, -0.5]}, "with_spin_orbit": {"sizes_of_spin_moments_μB": {"Cu": {"from": 0.0, "to": 0.5}}}, "without_it_on_the_same_k_points": {"sizes_of_spin_moments_μB": {"Cu": {"from": 0.0, "to": 0.5}}}, "list_of_orders": [{"order": "the ground state's order (spins opposed in all of the Cu2–Cu2 pairs at 3.26 Å, all at 3.81 Å and all at 12.51 Å)", "energy_meV_per_magnetic_atom": -63}, {"order": "spins opposed in all of the Cu2–Cu2 pairs at 3.26 Å, all at 3.81 Å and none at 12.51 Å", "energy_meV_per_magnetic_atom": -63}, {"order": "spins opposed in none of the Cu2–Cu2 pairs at 3.26 Å, all at 3.81 Å and none at 12.51 Å", "energy_meV_per_magnetic_atom": -54}, {"order": "no moments", "energy_meV_per_magnetic_atom": 0}]}, "structure": {"cell": {"a": 5.359, "b": 15.749, "c": 5.429}, "sites": [["Sr", "4h", 0, 0.22, 0.0005], ["Pb", "4h", 0, 0.3874, 0.4915], ["Y", "2a", 0, 0, 0], ["Cu", "2d", 0, 0.5, 0], ["Cu", "4h", 0, 0.1035, 0.5003], ["O", "4g", 0.25, 0.0929, 0.25], ["O", "4g", 0.25, 0.9087, 0.25], ["O", "4h", 0, 0.2502, 0.508], ["O", "4h", 0, 0.3847, 0.065]], "relaxed_in": "r²SCAN", "starting_structure": "a calculated one from the Materials Project"}, "ground_state": {"method": "r²SCAN", "program": "dft", "energy_above_hull_meV_per_atom": 9}, "notes_on_the_results": {"notes": ["By their coarse meshes of k-points, the list's energies can be several meV off.", "Spins are opposed in all of the Cu2–Cu2 pairs at 3.26 Å and in all at 3.81 Å. The spins form alternating (120) layers, 2.2 Å apart. The pairs that O bridges at over 140° are Cu–O–Cu at 3.81 Å (168 to 170°), all opposed.", "This is the lowest state found from 12 collinear starts. The list's distances and energies, per magnetic atom, are from rougher runs with fewer k-points, on the structure relaxed from parallel spins. With the two compared states relaxed and with the full k-points, this state lies 71 meV per magnetic atom below the state without moments. In the list, the state at 0 is a metal. The atoms that count as magnetic here are 2/3 of the Cu.", "The ground state's band edges weren't searched for again with spin–orbit coupling, so its gap with that may be too wide.", "Without a U, the gap in r²SCAN of a compound with moments on an open d shell can be several times too narrow."]}}